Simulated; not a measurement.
{"material": "Ia-3 La₂O₃(110) on Fm-3m Ir(100)", "what": "A dielectric film's permittivity, and the inverse capacitance of its ideal interface, calculated in r²SCAN+rVV10", "check_against_measurements": "The interface capacitance from this method failed its check against measurements, so it is only an ideal, abrupt interface's and shouldn't be taken for a real device's. On six measured capacitors it did worse than guessing, being about 60 m²/F too low for two of amorphous Al₂O₃, for which sapphire stood in, and from 7 too low to 9 too high for the others. The permittivities were far better than guessing, but also missed the bars that were set beforehand: the static one through a few crystals with soft modes, and the electronic one narrowly.", "cell": {"method": "Both lattices are from r²SCAN+rVV10 in VASP, and the electrode is strained to fit the film. This is the pair's smallest fit, whose faces needn't be those that would grow. The learned potential PET-MAD, with D3's dispersion, relaxed 32 placings and chose the endings and how the two lie. r²SCAN+rVV10 in our DFT code then relaxed the stack to 0.01 eV/Å, within any symmetry that it nearly had, and with the electrode's last 3 Å held where that potential left it. The DFT runs have no spin. It wasn't searched for unstable modes, and nothing tests whether the two would react.", "film": {"bulk_lattice_lengths_A": [11.335, 11.335, 11.335], "atoms": 140, "thickness_between_outer_atoms_A": 26.6, "plane_at_the_interface_before_relaxing": "4 La and 6 O"}, "electrode": {"bulk_lattice_lengths_A": [3.833, 3.833, 3.833], "atoms": 60, "thickness_between_outer_atoms_A": 7.6, "plane_at_the_interface_before_relaxing": "12 Ir", "strain_in_the_plane": "+4.6% and −1.4%"}, "shortest_distance_across": "2.01 Å, from the electrode's Ir to the film's O"}, "definitions": "The permittivity is along the film's normal. For a film of thickness t, 1/C per area is t/(ε ε₀) plus this one interface's inverse capacitance, and a capacitor's other interface adds its own. t counts from where the film would begin if all its atoms had the density of its middle, and each Å by which that plane is moved into the film adds 11.29/ε m²/F. A negative value only means that the film acts thinner than t. The added oxide thickness is the same quantity in Å of SiO₂. The electrode's imperfect screening is included. A small part of that, the Fermi level's rise within its bands, was worked out from its levels outside the program. Here t counts from 1.22 Å above the electrode's highest atom. Our DFT code's own output counts t from the input's dielectric_boundary, midway between the two sides, and lacks that small part, so it prints another value.", "with_relaxed_ions": {"method": "r²SCAN+rVV10, on 3×3 k-points with 0.15 eV of Gaussian smearing. A charged sheet over the film draws in 3×10¹² electrons per cm², and the values come from a straight line through the potential's change in the film. The ions relax in its field, at 0 K, with the film free along its normal and in shear but clamped in its plane. Constant forces cancel those that the first relaxation left.", "program": "Our DFT code (PAW, 500 eV)", "known_error": "The permittivity was a median of 4% from measurements at room temperature, on 39 crystals, but four of the five measured above 30 came out 18 to 110% too high. The inverse capacitance failed its check, and in trials on about 40 stacks a thicker film, a tighter relaxation or an electrode's finer k-mesh moved it by up to 0.8 m²/F, but for one that then fell into another structure.", "errors_from_the_lines_bend_and_any_leak_alone": {"permittivity": 0.1, "inverse_capacitance_m2_per_F": 0.06}, "static_permittivity": 16.7, "inverse_interface_capacitance_m2_per_F": 0.3, "added_oxide_thickness_A": 0.1}, "with_frozen_ions": {"method": "r²SCAN+rVV10, on 3×3 k-points with 0.15 eV of Gaussian smearing. A charged sheet over the film draws in 3×10¹² electrons per cm², and the values come from a straight line through the potential's change in the film. The ions are frozen.", "program": "Our DFT code (PAW, 500 eV)", "known_error": "The permittivity was 5% too high on average, against 36 measured crystals. This inverse capacitance wasn't compared with measurements. A k-mesh twice as fine moved it by up to 0.3 m²/F on ten electrodes. VASP repeated it within 0.5 on five of the six stacks that had a value in both codes.", "errors_from_the_lines_bend_and_any_leak_alone": {"permittivity": 0.004, "inverse_capacitance_m2_per_F": 0.04}, "electronic_permittivity": 4.03, "inverse_interface_capacitance_m2_per_F": -0.8, "added_oxide_thickness_A": -0.3}, "bulk_crystal": {"method": "The dielectric response of the film's bulk crystal in r²SCAN+rVV10, along the film's normal, at 0 K and in a fixed cell", "program": "our DFT code", "known_error": "Against measurements, the electronic value was 5% too high on average (41 crystals). The static one was a median of 5% off (43), but up to 60% too high where a mode is soft, and over three times too high in rutile.", "pressure_at_this_lattice_GPa": 0.3, "static_permittivity": 16.6, "electronic_permittivity": 4.03}, "structure": {"about": "As relaxed above. The first 140 atoms are the film's.", "cell_in_the_plane_A": [[9.816, 0.0], [-3.272, 9.255]], "symbols": "O La O O La La O O La O La O O O La La O O O La O La O O La La O O La O La O O O La La O O O La O La O O La La O O La O La O O O La La O O O La O La O O La La O O La O La O O O La La O O O La O La O O La La O O La O La O O O La La O O O La O La O O La La O O La O La O O O La La O O O La O La O O La La O O La O La O O O La La O O O La Ir Ir Ir Ir Ir Ir Ir Ir Ir Ir Ir Ir Ir Ir Ir Ir Ir Ir Ir Ir Ir Ir Ir Ir Ir Ir Ir Ir Ir Ir Ir Ir Ir Ir Ir Ir Ir Ir Ir Ir Ir Ir Ir Ir Ir Ir Ir Ir Ir Ir Ir Ir Ir Ir Ir Ir Ir Ir Ir Ir", "positions_A": "4.22 9.18 42.11; 8.02 4.89 42.02; -2.39 7.14 42.05; 3.89 1.76 41.86; 5.00 7.02 41.82; 1.71 2.36 41.81; -0.59 2.88 41.76; 2.67 6.77 41.54; 1.97 9.10 41.65; 5.89 4.69 41.48; 8.42 1.12 40.31; 2.41 3.71 40.14; -0.87 5.57 40.07; 1.10 1.03 40.09; -1.74 7.88 39.94; 4.78 3.19 40.03; 0.64 8.23 39.82; 5.59 7.98 39.79; 6.05 1.15 39.83; 1.53 5.95 39.70; 5.80 4.55 38.23; 1.49 2.46 38.13; 8.83 2.27 38.16; 2.79 7.08 37.99; 4.98 0.01 37.92; 8.22 4.63 37.92; 3.87 2.19 37.87; -2.17 6.99 37.71; 5.16 6.82 37.70; 0.85 4.69 37.62; 5.14 3.35 36.18; 0.61 8.10 36.08; 1.10 1.33 36.07; 6.05 1.03 35.99; 8.42 1.43 35.94; 1.88 6.06 35.92; 5.56 8.31 35.85; 7.49 3.75 35.79; 4.23 5.54 35.77; -1.77 8.23 35.69; 0.95 4.63 34.21; 4.78 0.15 34.14; 4.10 2.55 34.13; 7.38 6.65 34.00; 1.69 2.32 33.91; 4.96 6.95 33.92; 2.54 7.25 33.83; 9.08 2.09 33.71; -1.40 4.50 33.69; 2.43 0.02 33.61; 1.87 5.66 32.14; 5.70 8.36 32.07; 5.70 0.90 32.05; 4.37 5.59 31.98; 4.77 3.21 31.91; -1.77 7.84 31.91; 7.15 3.62 31.84; 2.28 3.31 31.76; -0.50 5.80 31.75; 8.05 1.30 31.68; -0.73 9.19 30.20; 4.77 7.08 30.14; 2.28 6.91 30.12; -0.50 2.45 29.99; -1.59 4.63 29.90; 4.96 0.01 29.90; 7.15 6.82 29.81; 4.37 2.37 29.69; 1.88 2.19 29.67; 7.39 0.08 29.60; -1.39 7.97 28.13; 7.15 3.46 28.05; 4.37 5.95 28.05; -0.50 5.64 27.96; 1.87 6.05 27.90; 8.42 1.43 27.89; 2.28 3.68 27.81; 0.95 8.37 27.75; 0.95 0.91 27.73; 4.77 3.61 27.66; 4.22 9.26 26.19; 8.04 4.76 26.11; -2.43 7.17 26.11; 4.11 2.02 25.97; 4.97 6.96 25.92; 1.69 2.32 25.87; -0.73 2.62 25.79; 2.54 6.72 25.68; 1.88 9.13 25.65; 5.69 4.65 25.58; 8.43 1.04 24.10; 2.43 3.73 24.02; -0.85 5.52 24.01; 1.09 0.97 23.92; -1.76 7.84 23.89; 4.78 3.21 23.88; 0.60 8.25 23.81; 5.56 7.95 23.79; 6.05 1.17 23.71; 1.49 5.92 23.66; 5.85 4.52 22.18; 1.51 2.46 22.08; 8.83 2.28 22.06; 2.73 7.09 21.98; 4.97 0.01 21.86; -1.59 4.64 21.82; 3.88 2.18 21.78; -2.16 7.00 21.68; 5.12 6.79 21.74; 0.83 4.71 21.56; 5.13 3.34 20.08; 0.59 8.14 20.00; 1.10 1.40 19.92; 6.03 1.02 19.88; 8.41 1.42 19.87; 1.85 6.06 19.88; 5.56 8.31 20.00; 7.46 3.74 19.66; 4.15 5.51 19.88; -1.79 8.27 19.68; 0.94 4.69 18.07; 4.74 0.13 18.06; 4.06 2.47 18.04; 7.50 6.58 18.03; 1.64 2.32 17.74; 4.99 6.87 18.02; 2.60 7.35 17.85; 9.07 2.18 17.68; -1.39 4.46 17.50; 2.44 0.02 17.55; 1.95 5.83 16.12; 5.93 8.59 16.78; 5.65 0.83 15.69; 4.18 5.25 16.64; 4.78 3.24 15.90; -1.84 7.87 16.03; 7.21 3.35 15.62; 1.95 3.52 15.51; -0.59 5.79 15.59; 8.01 1.03 15.90; 1.98 0.05 6.00; -1.02 7.37 7.79; 1.98 0.03 9.71; -1.02 7.31 11.62; 1.99 0.04 13.33; 0.89 7.76 6.00; 1.16 5.83 7.79; 0.89 7.74 9.72; 1.11 5.75 11.68; 0.89 7.76 13.34; 3.07 6.22 6.00; 3.34 4.29 7.79; 3.05 6.21 9.72; 3.28 4.26 11.61; 3.09 6.25 13.31; 4.71 8.53 6.00; 4.98 6.60 7.79; 4.71 8.55 9.69; 4.99 6.63 11.52; 4.73 8.50 13.37; 6.89 6.99 6.00; 7.16 5.06 7.79; 6.89 6.99 9.69; 7.21 5.05 11.64; 6.85 7.00 13.34; -0.75 5.44 6.00; -0.48 3.52 7.79; -0.75 5.44 9.69; -0.47 3.54 11.74; -0.73 5.53 13.60; 1.43 3.90 6.00; 1.70 1.98 7.79; 1.42 3.90 9.69; 1.71 2.00 11.57; 1.47 3.79 13.57; 3.62 2.36 6.00; 3.89 0.43 7.79; 3.63 2.36 9.70; 3.94 0.45 11.59; 3.61 2.33 13.32; 5.25 4.67 6.00; 5.52 2.75 7.79; 5.24 4.65 9.73; 5.56 2.73 11.66; 5.22 4.72 13.30; 7.43 3.13 6.00; 7.70 1.20 7.79; 7.44 3.13 9.71; 7.68 1.24 11.72; 7.44 3.24 13.59; -0.20 1.59 6.00; 6.61 8.92 7.79; -0.22 1.60 9.72; 6.61 8.92 11.58; -0.17 1.55 13.40; 5.80 0.82 6.00; 2.80 8.14 7.79; 5.81 0.83 9.69; 2.83 8.23 11.62; 5.69 0.70 13.63"}, "run_times": ["structure search with the learned potential PET-MAD and D3 (200 atoms): 319 s on 16 vCPUs (AMD EPYC).", "r²SCAN+rVV10 relaxation of the stack in our DFT code (200 atoms): 891 s on 32 vCPUs (AMD EPYC).", "r²SCAN+rVV10 gating of the stack with frozen ions in our DFT code (200 atoms): 1,311 s on 32 vCPUs (AMD EPYC).", "r²SCAN+rVV10 gating of the stack with relaxed ions in our DFT code (200 atoms): 3,567 s on 60 vCPUs (Intel Xeon).", "r²SCAN+rVV10 dielectric response of the bulk crystal in our DFT code (40 atoms): 202 s on 32 vCPUs (AMD EPYC)."]}